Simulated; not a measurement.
{"formula": "CsLi2(NH2)3", "space_group": "Cmcm", "property": "Raman spectrum", "method": {"name": "harmonic modes at Γ, from force constants by displacements in r²SCAN+rVV10, and Born charges and Raman tensors by perturbation theory in r²SCAN, with Placzek's formula for a powder's areas at 532 nm and 300 K, off resonance", "program": "The DFT code, with our own scripts for the modes, their symmetries and their areas", "known_error": "In our tests on 40 insulators, half of 110 measured Raman lines were met within 1.4%, and nine in ten within 7%; none of those crystals had an imaginary mode at Γ."}, "notes": ["Strongest means of largest area. Widths aren't calculated, and a narrow line may stand taller.", "Only a few kinds of bond are examined in naming a mode's motion, so it may also stretch others.", "Wavevectors q are in the reciprocal axes of the conventional cell. After ≡ comes the shortest equivalent one.", "The remaining notes are on the crystal's structure and ground state.", "The gap in r²SCAN+rVV10 is typically 20 to 30% too narrow, by our tests."], "caution": "Some of these results are doubtful; see the notes after them.", "structure": {"cell": {"a": 8.626, "b": 10.992, "c": 5.362}, "sites": [["Cs", "4c", 0, 0.2052, 0.25], ["Li", "8e", 0.3561, 0, 0], ["N", "4c", 0, 0.5966, 0.25], ["N", "8g", 0.2268, 0.9027, 0.25], ["H", "8g", 0.0913, 0.6559, 0.25], ["H", "8g", 0.1181, 0.9397, 0.25], ["H", "8g", 0.2026, 0.812, 0.25]], "relaxed_in": "r²SCAN+rVV10", "starting_structure": "a measured one from the Crystallography Open Database"}, "values": {"lines_allowed_by_symmetry": 36, "strongest_line_cm-1": null, "strongest_line_percent_of_area": null, "strongest_line_efficiency_1e-9_per_cm_per_sr": null, "total_efficiency_1e-9_per_cm_per_sr": null, "lines": [{"frequency_cm-1": 26, "symmetry": "B2g", "area_percent_of_strongest": null, "kinetic_energy_and_motion": "H 97%; turns NH₂ groups"}, {"frequency_cm-1": 36, "symmetry": "B3g", "area_percent_of_strongest": null, "kinetic_energy_and_motion": "Cs 98%"}, {"frequency_cm-1": 45, "symmetry": "B1g", "area_percent_of_strongest": null, "kinetic_energy_and_motion": "Cs 89%"}, {"frequency_cm-1": 51, "symmetry": "Ag", "area_percent_of_strongest": null, "kinetic_energy_and_motion": "Cs 99%"}, {"frequency_cm-1": 85, "symmetry": "B2g", "area_percent_of_strongest": null, "kinetic_energy_and_motion": "N 69%, Li 19%; shifts NH₂ groups"}, {"frequency_cm-1": 88, "symmetry": "B1g", "area_percent_of_strongest": null, "kinetic_energy_and_motion": "N 70%; shifts NH₂ groups"}, {"frequency_cm-1": 176, "symmetry": "B3g", "area_percent_of_strongest": null, "kinetic_energy_and_motion": "N 81%, H 16%; shifts NH₂ groups"}, {"frequency_cm-1": 196, "symmetry": "B1g", "area_percent_of_strongest": null, "kinetic_energy_and_motion": "H 48%, N 38%"}, {"frequency_cm-1": 222, "symmetry": "Ag", "area_percent_of_strongest": null, "kinetic_energy_and_motion": "N 80%; shifts NH₂ groups"}, {"frequency_cm-1": 231, "symmetry": "B1g", "area_percent_of_strongest": null, "kinetic_energy_and_motion": "N 77%, H 19%; shifts NH₂ groups"}, {"frequency_cm-1": 244, "symmetry": "B2g", "area_percent_of_strongest": null, "kinetic_energy_and_motion": "H 50%, Li 48%"}, {"frequency_cm-1": 246, "symmetry": "Ag", "area_percent_of_strongest": null, "kinetic_energy_and_motion": "N 84%; shifts NH₂ groups"}, {"frequency_cm-1": 295, "symmetry": "B3g", "area_percent_of_strongest": null, "kinetic_energy_and_motion": "N 63%, H 37%; shifts NH₂ groups"}, {"frequency_cm-1": 309, "symmetry": "B2g", "area_percent_of_strongest": null, "kinetic_energy_and_motion": "H 66%, Li 24%; turns NH₂ groups"}, {"frequency_cm-1": 313, "symmetry": "B1g", "area_percent_of_strongest": null, "kinetic_energy_and_motion": "N 56%, H 25%, Li 19%"}, {"frequency_cm-1": 319, "symmetry": "Ag", "area_percent_of_strongest": null, "kinetic_energy_and_motion": "N 75%, H 21%; shifts NH₂ groups"}, {"frequency_cm-1": 324, "symmetry": "B3g", "area_percent_of_strongest": null, "kinetic_energy_and_motion": "H 59%, N 32%; turns NH₂ groups"}, {"frequency_cm-1": 349, "symmetry": "B1g", "area_percent_of_strongest": null, "kinetic_energy_and_motion": "H 74%, Li 23%; turns NH₂ groups"}, {"frequency_cm-1": 411, "symmetry": "B2g", "area_percent_of_strongest": null, "kinetic_energy_and_motion": "Li 77%, N 16%"}, {"frequency_cm-1": 422, "symmetry": "B3g", "area_percent_of_strongest": null, "kinetic_energy_and_motion": "Li 59%, H 27%"}, {"frequency_cm-1": 434, "symmetry": "Ag", "area_percent_of_strongest": null, "kinetic_energy_and_motion": "H 79%, N 19%; turns NH₂ groups"}, {"frequency_cm-1": 504, "symmetry": "B1g", "area_percent_of_strongest": null, "kinetic_energy_and_motion": "Li 60%, N 21%, H 19%"}, {"frequency_cm-1": 518, "symmetry": "B3g", "area_percent_of_strongest": null, "kinetic_energy_and_motion": "H 83%; turns NH₂ groups"}, {"frequency_cm-1": 547, "symmetry": "B2g", "area_percent_of_strongest": null, "kinetic_energy_and_motion": "H 68%, Li 30%; turns NH₂ groups"}, {"frequency_cm-1": 554, "symmetry": "B1g", "area_percent_of_strongest": null, "kinetic_energy_and_motion": "Li 69%, H 28%"}, {"frequency_cm-1": 554, "symmetry": "Ag", "area_percent_of_strongest": null, "kinetic_energy_and_motion": "Li 81%"}, {"frequency_cm-1": 574, "symmetry": "B3g", "area_percent_of_strongest": null, "kinetic_energy_and_motion": "H 77%, Li 18%; turns NH₂ groups"}, {"frequency_cm-1": 1544, "symmetry": "B1g", "area_percent_of_strongest": null, "kinetic_energy_and_motion": "H 92%; bends NH₂ groups"}, {"frequency_cm-1": 1545, "symmetry": "Ag", "area_percent_of_strongest": null, "kinetic_energy_and_motion": "H 93%; bends NH₂ groups"}, {"frequency_cm-1": 1588, "symmetry": "Ag", "area_percent_of_strongest": null, "kinetic_energy_and_motion": "H 93%; bends NH₂ groups"}, {"frequency_cm-1": 3393, "symmetry": "Ag", "area_percent_of_strongest": null, "kinetic_energy_and_motion": "H 95%; stretches N–H symmetrically"}, {"frequency_cm-1": 3415, "symmetry": "B1g", "area_percent_of_strongest": null, "kinetic_energy_and_motion": "H 95%; stretches N–H symmetrically"}, {"frequency_cm-1": 3421, "symmetry": "Ag", "area_percent_of_strongest": null, "kinetic_energy_and_motion": "H 95%; stretches N–H symmetrically"}, {"frequency_cm-1": 3465, "symmetry": "B1g", "area_percent_of_strongest": null, "kinetic_energy_and_motion": "H 92%; stretches N–H antisymmetrically"}, {"frequency_cm-1": 3494, "symmetry": "B1g", "area_percent_of_strongest": null, "kinetic_energy_and_motion": "H 92%; stretches N–H antisymmetrically"}, {"frequency_cm-1": 3496, "symmetry": "Ag", "area_percent_of_strongest": null, "kinetic_energy_and_motion": "H 92%; stretches N–H antisymmetrically"}], "optical_modes_by_where_symmetry_allows_them": {"Raman": "11Ag + 12B1g + 6B2g + 7B3g", "infrared": "7B1u + 11B2u + 10B3u", "neither Raman nor infrared": "5Au"}, "mean_electronic_permittivity": 2.78}, "ground_state": {"method": "r²SCAN+rVV10", "program": "dft", "energy_above_hull_meV_per_atom": 0, "magnetic_order": "none"}, "notes_on_the_results": {"notes": ["Its lines under 50 cm⁻¹ aren't counted among the strongest, in the shares or in the efficiencies. They lie close to the laser's own line, and their areas go nearly as the inverse square of an unsure frequency. As calculated, and in percent of the strongest line above 50 cm⁻¹, those areas are 5247 at 26, 6 at 36 and under 1 at 45 cm⁻¹.", "By the unsettled areas, the line of largest area above 50 cm⁻¹, at 85 cm⁻¹ and of symmetry B2g, has an efficiency of 143 × 10⁻⁹ per cm and steradian, and 19% of the area of all the lines above 50 cm⁻¹. Together, they have 762 × 10⁻⁹ per cm and steradian.", "The line at 3421 cm⁻¹ is 96% as strong as the strongest, so a small error could make them change places.", "No strongest line or area counts as a value, since the structure is unstable as calculated.", "In the vibration at 85 cm⁻¹, with the largest move of an atom taken as 0.1 Å, the first-order changes of length include −0.08 to +0.08 Å for Cs–H (2.82 to 3.28 Å long, and changing most at 3.21).", "For the three strongest lines above 50 cm⁻¹ by the unsettled areas, the sites with at least 15% of the kinetic energy are: N2 (69%) and Li (19%) in the B2g line at 85 cm⁻¹; H2 (66%) and H3 (29%) in the Ag line at 3421 cm⁻¹; H3 (52%) and N1 (29%) in the B3g line at 324 cm⁻¹. An element's sites are numbered in the structure's order.", "With a least direct gap of only 2.78 eV in r²SCAN+rVV10, the Raman strengths are rough, and in our test a gap of 1.2 eV gave ZnO the wrong strongest line. They grow fast as a gap narrows, so any error in the gap shows in them, and a laser of 2.33 eV that is near the real gap, or above it, gives other strengths, by resonance.", "An imaginary frequency means that in r²SCAN+rVV10 the crystal would distort along that vibration. Moving the atoms along the vibration at 123i cm⁻¹ would lower the space group to Cmc2_1.", "An imaginary mode, B1u at 123i cm⁻¹, isn't Raman-active, and so isn't among the lines.", "Its harmonic spectrum, by frozen waves, has a mode of 145i cm⁻¹ at the zone-boundary point q = (1, 0, 0) ≡ (0, 1, 0), so the crystal may distort at 0 K, and all of this is for the undistorted structure.", "The remaining notes are on the crystal's structure and ground state.", "Learned potentials relaxed some other structures of this formula and put them higher, and DFT didn't calculate them, so one may still be lower."]}, "run_times": {"this_property": ["r²SCAN+rVV10 finite-difference Γ-point phonons with their ground state (24 atoms, 75 k-points): 85 s on 16 vCPUs (AMD EPYC).", "r²SCAN DFPT permittivity and Born charges with their ground state (24 atoms, 75 k-points, further k-points of its own for the field's response): 15 s on 16 vCPUs (AMD EPYC).", "r²SCAN DFPT Raman tensors and χ⁽²⁾ with their ground state (24 atoms, 80 k-points, further k-points of its own for the field's response): 75 s on 16 vCPUs (Intel Xeon).", "Together these used 47 vCPU-minutes."]}}